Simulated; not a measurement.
{"formula": "CoFeS4", "space_group": "P2/m", "property": "magnetic ground state among collinear orders", "method": {"name": "r²SCAN", "program": "dft", "known_error": "On metals of V to Ni other than oxides and halides in our tests, it told rightly whether a magnet has a net moment or is an antiferromagnet in 82 of 96, made strong magnets' net moments 14% too large on average, and gave moments to 13 of 22 that have no magnetic order. Its competing phases and elements may have used any of our builds. Put on one zero, their energies agreed within 0.13 meV per atom in nine of ten, but about one magnetic run in fifty ended in another state."}, "notes": ["The moments are spins alone, and a site's is that within a sphere whose radius is about 0.4 of its atom's shortest bond.", "The polarisation is averaged over about 0.1 eV.", "Without a U, r²SCAN can turn an insulating sulfide or selenide with moments into a metal, as r²SCAN did GaV₄S₈ in our tests, though most such metals had no gap in HSE06 either.", "r²SCAN can give a metal moments that are too large, or that the real one lacks, and can choose the wrong order."], "caution": "Some of these results are doubtful; see the notes after them.", "values": {"magnetic_order": "ferromagnetic", "kind_of_order_is_decided_in_this_method": true, "net_moment_μB_per_formula_unit": 1.0, "magnetisation_T": 0.14, "site_moments_μB": {"Co": 1.09, "Fe": -0.08}, "spin_polarisation_at_fermi_level_percent": 100, "whole_band_gap_of_the_insulating_spin_eV": 1.45, "list_of_orders": [{"order": "parallel spins", "energy_meV_per_magnetic_atom": 0}, {"order": "spins opposed in none of the Co–Co pairs at 3.43 Å, none at 4.49 Å and all at 5.43 Å", "energy_meV_per_magnetic_atom": 32}, {"order": "spins opposed in half of the Co–Co pairs at 3.43 Å, none at 4.49 Å and none at 5.43 Å", "energy_meV_per_magnetic_atom": 54}, {"order": "spins opposed in all of the Co–Co pairs at 3.43 Å, all at 4.49 Å and none at 5.43 Å", "energy_meV_per_magnetic_atom": 60}]}, "structure": {"cell": {"a": 4.489, "b": 3.427, "c": 5.435, "beta": 90.82}, "sites": [["Co", "1a", 0, 0, 0], ["Fe", "1h", 0.5, 0.5, 0.5], ["S", "2m", 0.1984, 0, 0.384], ["S", "2n", 0.3114, 0.5, 0.8797]], "relaxed_in": "r²SCAN", "starting_structure": "a calculated one from the Open Quantum Materials Database"}, "ground_state": {"method": "r²SCAN", "program": "dft", "energy_above_hull_meV_per_atom": 18}, "notes_on_the_results": {"notes": ["By their coarse meshes of k-points, the list's energies can be several meV off.", "This is the lowest state found from 17 collinear starts. The list's distances and energies, per Co, are from rougher runs with fewer k-points, on the structure relaxed from parallel spins. With the two compared states relaxed and with the full k-points, the best other state lies 31 meV per Co higher. The list leaves out further states, from +71 up.", "It is a half-metal, with its gap in the minority spin."]}}